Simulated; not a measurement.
{"formula": "K3NaU2S6", "space_group": "C2/m", "property": "Bader charges", "method": {"name": "r²SCAN+rVV10, with Bader's analysis of the density", "program": "our DFT code", "known_error": "In our tests on over 100 crystals, our DFT code's and VASP's mean charges of an element differed by 0.01 e in the median, and by about 0.3 e at most, in perchlorates, where our DFT code's match a calculation with all the electrons."}, "notes": ["A Bader charge is not an oxidation state: in a salt it's usually smaller, and in an alloy it also counts how the atoms share the space.", "Our own script averages the atoms' charges, and gives any maximum of the density on a bond between two like atoms of a non-metal or metalloid to those atoms.", "Electrons between the atoms, as in an electride, count as an atom's unless the density has a maximum there.", "The values leave out spin–orbit coupling.", "The remaining notes are on the crystal's structure and ground state.", "A partly filled 5f shell has several states in r²SCAN, and a calculation can end in one that is up to 0.1 eV per atom above the lowest, with another gap and another ranking of the magnetic orders.", "The ground state's moments on uranium are the spins alone, without the orbital moments that spin–orbit coupling brings. The real moments on uranium, and their order, may be quite different, or they may vanish.", "r²SCAN puts the filled 5f levels of uranium too high and the empty ones too low, which can close a gap, and then makes its magnetic order unreliable.", "The ground state's two gaps alone don't show whether spin–orbit coupling has inverted the bands.", "r²SCAN+rVV10 can give a metal moments that are too large, or that the real one lacks, and can choose the wrong order."], "caution": "The crystal's structure or ground state is in some doubt; see the notes after the results.", "structure": {"cell": {"a": 7.078, "b": 12.249, "c": 7.603, "beta": 107.99}, "sites": [["K", "2a", 0, 0, 0], ["K", "4g", 0, 0.3428, 0], ["Na", "2d", 0, 0.5, 0.5], ["U", "4h", 0, 0.1674, 0.5], ["S", "4i", 0.2115, 0, 0.7028], ["S", "8j", 0.2481, 0.3209, 0.7068]], "relaxed_in": "r²SCAN+rVV10", "starting_structure": "a calculated one from the Alexandria database"}, "values": {"mean_charges_e": {"K": 0.8, "Na": 0.86, "U": 2.11, "S": -1.25}, "mean_basin_volumes_Å3": {"K": 21.0, "Na": 9.5, "U": 19.8, "S": 33.6}}, "ground_state": {"method": "r²SCAN+rVV10", "program": "our DFT code", "energy_above_hull_meV_per_atom": 0, "magnetic_order": "ferromagnetic", "kind_of_order_is_decided_in_this_method": false}, "notes_on_the_results": {"notes": ["The remaining notes are on the crystal's structure and ground state.", "The magnetic order is undecided, since the lowest states are too close to rank with confidence.", "The magnetic order is in doubt, since the runs that ranked the orders may have filled the orbitals differently.", "The ground state's bands, in r²SCAN+rVV10, touch or overlap only slightly, and that functional can close a real gap."]}, "run_times": {"this_property": ["Our DFT code, r²SCAN+rVV10 single point with Bader charges (12 atoms, 294 k-points, spin-polarised): 59 s on 16 vCPUs (AMD EPYC)."]}}